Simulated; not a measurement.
{"formula": "Sc3AuC", "space_group": "I4/mcm", "property": "plasma frequency and Fermi velocity", "method": {"name": "r²SCAN", "program": "The DFT code and BoltzTraP2 26.3.1", "known_error": "In our tests on 28 metals, its plasma frequencies missed the measured ones by 13% in the median and were mostly too high, most of all in the magnets Fe and FeSn, at 1.7 and 2.6 times the measured."}, "notes": ["BoltzTraP2 interpolated the bands from 726 irreducible k-points. The sums over the Fermi surface are at 300 K, without spin–orbit coupling. The plasma frequency is Drude's, unscreened. All electrons are taken to have one mean free path λ, which isn't calculated. Correlations that make electrons heavier are left out."], "structure": {"cell": {"a": 6.28, "c": 9.051}, "sites": [["Sc", "4a", 0, 0, 0.25], ["Sc", "8h", 0.1968, 0.6968, 0], ["Au", "4b", 0, 0.5, 0.25], ["C", "4c", 0, 0, 0]], "relaxed_in": "r²SCAN", "starting_structure": "a calculated one from the Alexandria database"}, "values": {"plasma_frequency_eV": 2.35, "rms_fermi_velocity_1e5_m_per_s": 2.1, "resistivity_times_mean_free_path_1e-16_ohm_m2": 23.5, "lowest_plasma_frequency_eV": 2.14, "highest_plasma_frequency_eV": 2.44, "resistivity_times_mean_free_path_along_best_axis_1e-16_ohm_m2": 21.6, "resistivity_times_mean_free_path_along_worst_axis_1e-16_ohm_m2": 28.6}, "ground_state": {"method": "r²SCAN", "program": "dft", "energy_above_hull_meV_per_atom": 0, "magnetic_order": "none"}, "notes_on_the_results": {"notes": ["The plasma frequency is 2.44 eV in the ab plane and 2.14 along c, with a root mean square of 2.35. On their own k-mesh, these sums have 0.86 states per eV and atom at the Fermi level.", "The resistivity times λ is 21.6 × 10⁻¹⁶ Ω m² in the ab plane and 28.6 along c, with a harmonic mean of 23.5."]}, "run_times": {"this_property": ["r²SCAN single point with band energies (10 atoms, 245 k-points, bands at 50 k-points): 16 s on 4 vCPUs (AMD EPYC).", "r²SCAN single point with band energies, 6 runs (10 atoms, 245 k-points): from 8 s (bands at 114 k-points) to 22 s (bands at 726 k-points) on 16 vCPUs (AMD EPYC), summing to 89 s.", "BoltzTraP2, band interpolation and Boltzmann transport, 4 runs (10 atoms, 6 bands): from 6 s (50 irreducible k-points) to 8 s (726 irreducible k-points) on 4 vCPUs (Intel Xeon), summing to 27 s.", "Together these used 27 vCPU-minutes."]}}